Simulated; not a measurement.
{"formula": "C2H10N2Nd2O16S4", "space_group": "P-1", "property": "Bader charges", "method": {"name": "r²SCAN+rVV10, with Bader's analysis of the density", "program": "our DFT code", "known_error": "In our tests on ten compounds of lanthanides with 4f in the core, our DFT code's charge on the lanthanide was 0.03 to 0.08 e higher than VASP's, and no other element's differed by more."}, "notes": ["Sites are numbered by element in the order of the structure's list, and are given only where an element's atoms differ by 0.05 e or more.", "A Bader charge is not an oxidation state: in a salt it's usually smaller, and in an alloy it also counts how the atoms share the space.", "Our own script averages the atoms' charges, and gives any maximum of the density on a bond between two like atoms of a non-metal or metalloid to those atoms.", "The remaining notes are on the crystal's structure and ground state.", "Nd is calculated as trivalent, with its 4f electrons held in the core, so their moment and levels are left out. Its PAW file is pslibrary's, regenerated with an added f projector that was set by agreement with VASP.", "The gap in r²SCAN+rVV10 is usually too narrow, but the 4f levels that are left out, above all Pr's and Tb's, can really lie inside a wide gap, and make the real one narrower still."], "values": {"mean_charges_e": {"N": -1.14, "H": 0.34, "Nd": 2.37, "C": 0.31, "S": 4.08, "O": -1.43}, "charges_of_unlike_sites_e": {"H1": 0.1, "H2": 0.51, "H3": 0.08, "H4": 0.51, "H5": 0.51}, "mean_basin_volumes_Å3": {"N": 12.7, "H": 3.8, "Nd": 15.6, "C": 7.6, "S": 3.4, "O": 15.2}}, "structure": {"cell": {"a": 5.447, "b": 7.15, "c": 9.681, "alpha": 86.56, "beta": 82.7, "gamma": 80.14}, "sites": [["N", "2i", 0.2188, 0.2656, 0.0085], ["H", "2i", 0.0656, 0.4386, 0.8482], ["H", "2i", 0.0882, 0.1758, 0.0243], ["H", "2i", 0.2624, 0.5414, 0.9429], ["H", "2i", 0.2913, 0.276, 0.1009], ["H", "2i", 0.365, 0.2077, 0.9379], ["Nd", "2i", 0.2062, 0.2214, 0.4597], ["C", "2i", 0.1133, 0.456, 0.952], ["S", "2i", 0.2917, 0.8399, 0.7452], ["S", "2i", 0.2989, 0.7143, 0.3343], ["O", "2i", 0.1006, 0.7381, 0.7034], ["O", "2i", 0.1251, 0.5751, 0.386], ["O", "2i", 0.1547, 0.8974, 0.3935], ["O", "2i", 0.202, 0.9359, 0.8742], ["O", "2i", 0.3391, 0.7303, 0.1839], ["O", "2i", 0.3695, 0.9731, 0.6283], ["O", "2i", 0.4661, 0.3418, 0.6029], ["O", "2i", 0.4707, 0.2968, 0.2418]], "relaxed_in": "r²SCAN+rVV10", "starting_structure": "a measured one from the Crystallography Open Database"}, "ground_state": {"method": "r²SCAN+rVV10", "program": "our DFT code", "energy_above_hull_meV_per_atom": 50, "magnetic_order_without_4f_moments": "none"}, "run_times": {"this_property": ["Our DFT code, r²SCAN+rVV10 single point with Bader charges (36 atoms, 112 k-points): 37 s on 16 vCPUs (AMD EPYC)."]}}